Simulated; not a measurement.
{"formula": "Rh4Cu15Au", "space_group": "P4/mmm", "property": "plasma frequency and Fermi velocity", "method": {"name": "r²SCAN", "program": "The DFT code and BoltzTraP2 26.3.1", "known_error": "In our tests on 28 metals, its plasma frequencies missed the measured ones by 13% in the median and were mostly too high, most of all in the magnets Fe and FeSn, at 1.7 and 2.6 times the measured."}, "notes": ["BoltzTraP2 interpolated the bands from 1368 irreducible k-points. The sums over the Fermi surface are at 300 K, without spin–orbit coupling. The plasma frequency is Drude's, unscreened. All electrons are taken to have one mean free path λ, which isn't calculated. Correlations that make electrons heavier are left out."], "structure": {"cell": {"a": 3.667, "c": 18.305}, "sites": [["Rh", "2g", 0, 0, 0.2038], ["Rh", "2g", 0, 0, 0.4017], ["Cu", "1c", 0.5, 0.5, 0], ["Cu", "2e", 0, 0.5, 0.5], ["Cu", "2h", 0.5, 0.5, 0.203], ["Cu", "2h", 0.5, 0.5, 0.4011], ["Cu", "4i", 0, 0.5, 0.1045], ["Cu", "4i", 0, 0.5, 0.3025], ["Au", "1a", 0, 0, 0]], "relaxed_in": "r²SCAN", "starting_structure": "a calculated one from the Alexandria database"}, "values": {"plasma_frequency_eV": 4.38, "rms_fermi_velocity_1e5_m_per_s": 3.8, "resistivity_times_mean_free_path_1e-16_ohm_m2": 10.9, "lowest_plasma_frequency_eV": 4.1, "highest_plasma_frequency_eV": 4.51, "resistivity_times_mean_free_path_along_best_axis_1e-16_ohm_m2": 10.1, "resistivity_times_mean_free_path_along_worst_axis_1e-16_ohm_m2": 13.2}, "ground_state": {"method": "r²SCAN", "program": "dft", "energy_above_hull_meV_per_atom": 29, "magnetic_order": "none"}, "notes_on_the_results": {"notes": ["The plasma frequency is 4.51 eV in the ab plane and 4.10 along c, with a root mean square of 4.38. On their own k-mesh, these sums have 0.63 states per eV and atom at the Fermi level.", "The resistivity times λ is 10.1 × 10⁻¹⁶ Ω m² in the ab plane and 13.2 along c, with a harmonic mean of 10.9."]}, "run_times": {"this_property": ["r²SCAN single point with band energies, 13 runs (20 atoms, 256 k-points): from 33 s (bands at 45 k-points) to 95 s (bands at 320 k-points) on 16 vCPUs, summing to 13 min.", "BoltzTraP2, band interpolation and Boltzmann transport, 5 runs (20 atoms, 17 bands): from 9 s (45 irreducible k-points) to 24 s (1,368 irreducible k-points) on 4 vCPUs (Intel Xeon), summing to 67 s.", "Together these used 3.5 vCPU-hours."]}}